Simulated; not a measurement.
{"formula": "WMo2Te2Se4", "space_group": "P3m1", "property": "refractive index and optical absorption", "method": {"name": "r²SCAN+rVV10 by independent particles, moved to HSE06's gap, without excitons, local fields, phonons or spin–orbit coupling", "program": "dft", "known_error": "In our tests on 54 crystals with direct gaps over 1.2 eV, it missed the refractive index measured below the gap by 3% on average, while Abbe numbers were about a quarter too high, and absorption near the edge was often only half the measured."}, "notes": ["Local fields would lower the index and the absorption most for light polarised perpendicular to its layers. In our tests on four layered semiconductors, that index less the one within the layers was 0.2 to 0.6 too high, so a large birefringence may be half the real one, and a small one many times too small or of the wrong sign. If p, d or f levels of W and Te form a band edge, spin–orbit coupling mixes them, which can brighten a weak or forbidden transition, though not one that parity forbids, and can shrink the spread between polarisations.", "The remaining notes are on the crystal's structure and ground state.", "Without spin–orbit coupling, a narrow gap in r²SCAN+rVV10 of a compound of Sb, Te, Hg or Tl can be too wide as well as too narrow."], "caution": "Some of these results are doubtful; see the notes after them.", "structure": {"cell": {"a": 3.375, "c": 20.874}, "sites": [["W", "1a", 0, 0, 0], ["Mo", "1a", 0, 0, 0.3411], ["Mo", "1b", "1/3", "2/3", 0.67], ["Te", "1a", 0, 0, 0.5809], ["Te", "1a", 0, 0, 0.759], ["Se", "1b", "1/3", "2/3", 0.0785], ["Se", "1b", "1/3", "2/3", 0.2628], ["Se", "1b", "1/3", "2/3", 0.4194], ["Se", "1b", "1/3", "2/3", 0.9214]], "relaxed_in": "r²SCAN+rVV10", "starting_structure": "a calculated one from the Alexandria database"}, "values": {"refractive_index_at_long_wavelengths": 3.66, "electronic_permittivity": 13.4, "refractive_index_at_589_nm": 4.29, "refractive_index_at_589_nm_by_polarisation": {"across c": 4.64, "along c": 3.56}, "birefringence_at_long_wavelengths": 0.807, "birefringence_at_589_nm": 1.076, "abbe_number": null, "onset_of_direct_absorption_at_1_per_μm_eV": 1.55, "onset_above_band_gap_eV": 0.67, "onset_of_direct_absorption_at_10_per_μm_eV": 1.66, "direct_absorption_at_589_nm_per_μm": 24, "efficiency_of_an_ideal_solar_cell_0.5_μm_thick_by_direct_absorption_percent": 15.8}, "ground_state": {"method": "r²SCAN+rVV10", "program": "dft", "energy_above_hull_meV_per_atom": 39, "magnetic_order": "none"}, "notes_on_the_results": {"notes": ["Every transition is moved up by 0.28 eV, which makes the least direct gap 0.97 eV, as in HSE06. The band gap in HSE06 is 0.88 eV, and without phonons nothing is absorbed between the two.", "The transition across r²SCAN+rVV10's least direct gap, at H, is weak: its Kane energy 2|p|²/m is 0.01 eV, as a mean over polarisations (0.02 across c and 0.00 along c). The first transition at that point whose mean Kane energy is 1 eV or more lies 0.69 eV higher.", "Direct absorption that is under 1 per μm, but can still matter in a thick piece, begins at the least direct gap of 0.97 eV.", "Some polarisation reaches 1 per μm at 1.54 eV, and at 1.82 eV all of them do, a spread of 0.28 eV. By axis, it is first reached at 1.54 eV across c and 1.82 eV along c.", "Up to 8 eV, the mean ε₂, smoothed by 0.1 eV, has peaks of 9.6 at 2.1 eV, 15 at 3.2 eV and 15 at 4.9 eV.", "Light of 589 nm lies above the direct gap, so the index there is the real part of a complex one, which we haven't tested and which can change fast with the wavelength. The mean index doesn't rise from 656 nm to 486, where it is 4.56 and 4.30, so it has no Abbe number.", "Sunlight (AM1.5G) offers 52.1 mA/cm² above the band gap of 0.88 eV, of which a film 500 nm thick on a mirror, with no reflection at its front, absorbs 29.7 by direct transitions. With only the radiative loss of a perfect absorber with that gap, a film's efficiency would be 15.8%.", "Spin–orbit coupling, which is left out, narrows the least direct gap by 0.18 eV, and may move the onsets by as much.", "The onsets share the error of HSE06's gap. In our tests on 27 semiconductors to which it gave under 1 eV, HSE06 missed the measured gap by 0.2 eV on average."]}, "run_times": {"this_property": ["HSE06 single point with band energies (9 atoms, 144 k-points, bands at 4 k-points): 64 s on 16 vCPUs (AMD EPYC).", "HSE06 single point (9 atoms, 144 k-points): 33 s on 16 vCPUs (AMD EPYC).", "r²SCAN+rVV10 single point with independent-particle optics (9 atoms, 225 k-points, 123 bands, k·p interpolation between the k-points): 75 s on 4 vCPUs (AMD EPYC).", "r²SCAN+rVV10 single point with independent-particle optics (9 atoms, 225 k-points, 1 k-point for the optics, 29 empty bands): 65 s on 4 vCPUs (AMD EPYC).", "Together these used 35 vCPU-minutes."]}}